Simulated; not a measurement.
{"formula": "Ba3SnBr2", "space_group": "Immm", "property": "Bader charges", "method": {"name": "r²SCAN+rVV10, with Bader's analysis of the density", "program": "our DFT code", "known_error": "In our tests on over 100 crystals, our DFT code's and VASP's mean charges of an element differed by 0.01 e in the median, and by about 0.3 e at most, in perchlorates, where our DFT code's match a calculation with all the electrons."}, "notes": ["A Bader charge is not an oxidation state: in a salt it's usually smaller, and in an alloy it also counts how the atoms share the space.", "Our own script averages the atoms' charges, and gives any maximum of the density on a bond between two like atoms of a non-metal or metalloid to those atoms.", "Electrons between the atoms, as in an electride, count as an atom's unless the density has a maximum there.", "The values leave out spin–orbit coupling."], "caution": "The crystal's structure or ground state is in some doubt; see the notes after the results.", "values": {"mean_charges_e": {"Ba": 1.3, "Sn": -2.1, "Br": -0.9}, "mean_basin_volumes_Å3": {"Ba": 31.8, "Sn": 62.6, "Br": 42.6}}, "structure": {"cell": {"a": 4.999, "b": 6.823, "c": 14.264}, "sites": [["Ba", "2a", 0, 0, 0], ["Ba", "4i", 0, 0, 0.3391], ["Sn", "2d", 0.5, 0, 0.5], ["Br", "4j", 0.5, 0, 0.1671]], "relaxed_in": "r²SCAN+rVV10", "starting_structure": "a calculated one from the Alexandria database"}, "ground_state": {"method": "r²SCAN+rVV10", "program": "our DFT code", "energy_above_hull_meV_per_atom": 35, "magnetic_order": "none"}, "notes_on_the_results": {"notes": ["The remaining notes are on the crystal's structure and ground state.", "The ground state's bands, in r²SCAN+rVV10, touch or overlap only slightly, and that functional can close a real gap."]}, "run_times": {"this_property": ["Our DFT code, r²SCAN+rVV10 single point with Bader charges (6 atoms, 432 k-points): 41 s on 4 vCPUs (Intel Xeon)."]}}